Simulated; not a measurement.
{"material": "amorphous SiO₂/largely crystalline HfO₂ with an oxide layer of 75% Tl and 25% Lu", "family": "dipole layers between amorphous silica and largely crystalline hafnia", "design": {"dopant": "Tl", "codopant": "Lu", "share": 25}, "added_cations_1e14_per_cm2": {"Lu": 1.81, "Tl": 5.44}, "method": "Learned potentials made this structure. NEP89 quenched the two films, and PET-MAD relaxed them, and then, with every mass set to 25 u, melted the middle of the stack at 5000 K, held it at 3200 K for 4.5 ps, cooled it to 1400 K in 9 ps and then to 100 K, and relaxed it. r²SCAN at 500 eV (PAW, Γ point, dipole correction) then relaxed it for up to 12 steps, towards 0.12 eV/Å. Atoms tagged 0 stayed where the potentials put them, and those tagged 2 moved as one body. The undoped stacks' and crystalline oxides' values were calculated beforehand in the DFT code, with the same PAW files. A threshold shift is the vacuum step of a blank, which is the same stack with a layer of HfO₂, less this stack's.", "check_against_measurements": "This method missed its check: for six elements, differences between mean shifts were 0.32 V off, where 0.25 was allowed and predicting no change gives 0.44. That supports a large change's direction, and not its size. The other quantities are unchecked. No measured shift was compared for Lu. No measured shift was compared for Tl.", "limits": "There is no silicon channel, gate metal or fixed charge, and the layer was put at the interface by hand. The potentials have no explicit long-range electrostatics. PET-MAD's energies favour large dipoles more than r²SCAN's do, so it probably exaggerates differences between layers. The slab's free faces can set its gap. The melt's height is fixed by an assumed volume for each oxide, which the added thickness mostly repeats.", "note": "This is one small glass. Its step scatters from glass to glass by 0.6 to 1.2 V, depending on the layer, so only the mean of many is a prediction. A state's shares are as the DFT code divides it among the atoms, and another division would give other shares.", "zero_of_the_shifts": "The blank only adds HfO₂ to HfO₂, which should shift nothing, yet its vacuum step lies 0.26 ± 0.05 V from that of the stack with no layer, for an unknown cause. So the zero of these shifts is unsure by about that much, and those from the blank were mostly more negative than the measured ones.", "threshold_shift_of_all_cells_V": {"mean": -0.872, "standard_error": 0.071, "cells": 125, "mean_from_the_stack_with_no_layer": -0.607}, "r2SCAN": {"vacuum_step_hafnia_less_silica_eV": -0.885, "slab_gap_eV": 3.58, "highest_filled_state_shares": {"O": 0.7, "Si": 0.01, "Hf": 0.04, "Tl": 0.25, "Lu": 0.01}, "lowest_empty_state_shares": {"O": 0.31, "Si": 0.01, "Hf": 0.04, "Tl": 0.64, "Lu": 0.0}, "threshold_shift_V": -0.733, "largest_force_left_eV_per_angstrom": 0.093, "dopants": {"Lu": {"effective_coordination_number": 4.34, "oxygen_bond_angstrom": 2.124, "share_of_its_oxygens_on_Si": 0.67, "share_of_its_oxygens_on_Hf": 0.33}, "Tl": {"effective_coordination_number": 3.91, "oxygen_bond_angstrom": 2.694, "share_of_its_oxygens_on_Si": 0.54, "share_of_its_oxygens_on_Hf": 0.62}}, "Si_O_Si_bridges": 43, "oxygens_on_one_Si": 10, "O_O_bonds": 0}, "structure_from_the_learned_potentials": {"cell_angstrom": [10.5, 10.5, 29.0], "elements": "O O O O Si O Si O O O O O Si O O Si Si Si O Si Si O O O Si O Si O O Si O O O Si O O O O O Si Si O O Si O O O O O Si Si O O O O O O Si Si O Si O O O Si Si O O Si O O Si O O Hf Hf O O O O O O O O O Hf Hf O Hf O Hf Hf Hf Hf O O Hf O Hf O O O O O O O O Hf Hf O Hf Hf Hf O O O Hf O O O O O O Hf O Hf O O O O O O Hf Hf O O O Hf O O O O Hf Hf Tl Lu Tl O O Tl O Tl Tl Lu O O O Tl", "tags": "10110000110111101011100100001110110111110001000101110100000011100101001011211212112221121211122221221211121222221122222121121111121221211112221211111111111111", "positions_angstrom": [[3.223, 8.071, 10.234], [8.443, 6.073, 7.727], [4.577, 3.539, 12.142], [5.359, 0.853, 11.602], [9.724, 2.888, 8.208], [2.887, 0.908, 7.913], [4.263, 3.494, 6.88], [10.034, 6.24, 5.717], [0.87, 9.327, 9.927], [3.999, 9.148, 13.601], [4.219, 4.968, 6.214], [9.79, 6.55, 10.119], [3.718, 1.731, 9.014], [0.285, 5.098, 12.108], [0.958, 2.483, 13.878], [7.697, 0.242, 5.738], [4.189, 2.002, 11.853], [8.454, 5.959, 6.094], [6.891, 2.258, 10.307], [1.536, 1.613, 15.069], [4.696, 5.196, 12.172], [3.634, 6.554, 8.075], [2.22, 6.694, 5.911], [8.999, 2.815, 11.94], [1.938, 1.7, 6.826], [7.77, 4.581, 5.504], [6.352, 8.117, 5.998], [4.83, 7.526, 5.853], [7.931, 4.581, 10.071], [6.157, 0.848, 10.176], [0.018, 5.178, 15.337], [3.028, 2.708, 6.124], [8.915, 8.797, 8.874], [8.967, 5.506, 9.177], [8.655, 2.882, 7.021], [9.214, 2.086, 9.499], [4.488, 5.769, 10.625], [10.17, 10.03, 17.979], [3.523, 1.36, 13.177], [8.295, 3.022, 10.539], [7.491, 9.409, 8.381], [9.236, 10.458, 5.294], [0.541, 7.594, 7.812], [2.993, 10.325, 13.301], [6.641, 9.567, 5.266], [3.904, 3.24, 8.473], [10.012, 4.357, 8.843], [6.945, 9.974, 9.838], [6.643, 8.289, 7.58], [3.342, 6.503, 9.695], [6.984, 5.034, 14.174], [0.327, 1.045, 15.989], [7.672, 0.173, 7.372], [1.118, 7.559, 11.784], [0.144, 10.117, 7.579], [0.609, 8.67, 5.411], [5.844, 3.1, 6.71], [0.024, 8.908, 8.66], [0.727, 7.261, 6.211], [7.322, 1.73, 5.186], [0.638, 6.166, 11.028], [3.726, 5.96, 13.187], [1.894, 5.827, 10.011], [1.306, 0.767, 5.654], [0.179, 10.134, 5.949], [1.927, 8.701, 10.982], [0.671, 2.4, 7.627], [7.87, 6.289, 14.817], [3.73, 6.478, 6.478], [7.495, 7.1, 5.452], [5.103, 0.924, 8.974], [7.357, 3.101, 6.092], [2.1, 5.34, 19.414], [4.57, 3.276, 17.863], [7.303, 7.067, 23.386], [5.77, 3.619, 19.403], [6.254, 5.464, 12.738], [8.451, 1.817, 23.814], [4.73, 1.901, 20.156], [8.777, 3.568, 22.001], [10.134, 1.786, 20.043], [10.131, 8.826, 20.202], [3.201, 5.313, 23.812], [0.803, 3.564, 21.808], [0.764, 8.816, 23.767], [0.806, 0.159, 19.664], [3.121, 1.912, 18.074], [8.452, 8.815, 23.814], [0.979, 3.651, 19.736], [6.052, 3.569, 21.801], [3.627, 8.964, 18.248], [6.044, 0.39, 19.619], [0.92, 6.861, 19.686], [7.303, 3.567, 23.388], [3.207, 8.82, 23.81], [6.01, 8.818, 23.755], [4.643, 8.819, 22.281], [4.872, 5.289, 20.242], [9.894, 8.817, 22.292], [3.206, 1.817, 23.81], [7.975, 7.617, 16.946], [3.522, 3.567, 21.993], [5.81, 4.922, 15.336], [2.211, 9.976, 11.923], [2.655, 8.45, 16.469], [3.527, 7.068, 22.001], [2.132, 1.806, 19.842], [4.642, 1.819, 22.28], [7.306, 0.066, 23.387], [0.762, 1.818, 23.769], [9.894, 1.818, 22.293], [2.056, 3.566, 23.391], [8.8, 8.546, 18.63], [2.183, 8.485, 19.506], [8.775, 7.07, 21.996], [6.006, 5.318, 23.758], [2.056, 7.067, 23.392], [6.053, 7.066, 21.799], [0.805, 7.07, 21.807], [7.073, 2.098, 19.194], [3.526, 0.07, 21.994], [6.55, 5.289, 18.302], [4.682, 0.237, 18.056], [2.061, 0.067, 23.392], [7.392, 9.94, 18.48], [5.868, 6.938, 19.684], [1.476, 3.216, 17.85], [10.408, 7.178, 17.869], [10.155, 5.22, 20.16], [0.758, 5.321, 23.759], [4.968, 8.861, 20.043], [8.448, 5.32, 23.81], [4.64, 5.317, 22.283], [6.346, 6.45, 16.591], [6.01, 1.82, 23.754], [7.735, 7.353, 19.705], [10.398, 8.416, 15.243], [9.632, 6.783, 15.936], [1.927, 0.016, 14.532], [8.779, 0.067, 22.001], [0.805, 0.066, 21.812], [6.054, 0.066, 21.801], [0.92, 9.66, 16.418], [9.89, 5.32, 22.286], [2.341, 4.918, 16.479], [9.984, 3.944, 13.586], [6.859, 9.931, 16.033], [2.826, 2.073, 15.94], [3.211, 1.887, 10.548], [8.987, 2.282, 17.572], [7.902, 3.757, 14.159], [5.453, 2.469, 15.521], [6.465, 8.338, 12.892], [3.589, 7.426, 14.715], [2.14, 0.047, 17.964], [4.993, 7.431, 17.854], [5.511, 7.724, 15.279], [9.967, 0.581, 12.177]]}, "structure_after_r2SCAN": {"cell_angstrom": [10.5, 10.5, 29.0], "elements": "O O O O Si O Si O O O O O Si O O Si Si Si O Si Si O O O Si O Si O O Si O O O Si O O O O O Si Si O O Si O O O O O Si Si O O O O O O Si Si O Si O O O Si Si O O Si O O Si O O Hf Hf O O O O O O O O O Hf Hf O Hf O Hf Hf Hf Hf O O Hf O Hf O O O O O O O O Hf Hf O Hf Hf Hf O O O Hf O O O O O O Hf O Hf O O O O O O Hf Hf O O O Hf O O O O Hf Hf Tl Lu Tl O O Tl O Tl Tl Lu O O O Tl", "tags": "10110000110111101011100100001110110111110001000101110100000011100101001011211212112221121211122221221211121222221122222121121111121221211112221211111111111111", "positions_angstrom": [[3.199, 7.993, 10.264], [8.443, 6.073, 7.727], [4.314, 3.366, 12.151], [5.203, 0.718, 11.615], [9.724, 2.888, 8.208], [2.887, 0.908, 7.913], [4.263, 3.494, 6.88], [10.034, 6.24, 5.717], [0.867, 9.282, 9.926], [3.628, 8.983, 13.808], [4.219, 4.968, 6.214], [9.716, 6.503, 10.159], [3.697, 1.73, 9.024], [0.254, 5.075, 12.166], [0.684, 2.381, 13.992], [7.697, 0.242, 5.738], [3.997, 1.816, 11.885], [8.454, 5.959, 6.094], [6.874, 2.15, 10.507], [1.079, 1.359, 15.137], [4.402, 5.006, 12.152], [3.634, 6.554, 8.075], [2.22, 6.694, 5.911], [9.06, 2.822, 11.865], [1.938, 1.7, 6.826], [7.77, 4.581, 5.504], [6.352, 8.117, 5.998], [4.83, 7.526, 5.853], [7.864, 4.509, 9.999], [6.096, 0.782, 10.244], [-0.349, 5.163, 15.35], [3.028, 2.708, 6.124], [8.915, 8.802, 8.878], [8.927, 5.472, 9.177], [8.655, 2.882, 7.021], [9.135, 2.058, 9.44], [4.356, 5.618, 10.605], [9.409, 9.716, 17.98], [3.349, 1.208, 13.245], [8.256, 2.971, 10.519], [7.491, 9.409, 8.381], [9.236, 10.458, 5.294], [0.541, 7.594, 7.812], [2.723, 10.209, 13.384], [6.641, 9.567, 5.266], [3.904, 3.24, 8.473], [10.012, 4.357, 8.843], [6.892, 9.933, 9.83], [6.643, 8.289, 7.58], [3.273, 6.44, 9.681], [6.637, 4.698, 14.202], [-0.226, 0.785, 15.908], [7.672, 0.173, 7.372], [1.074, 7.52, 11.812], [0.144, 10.117, 7.579], [0.609, 8.67, 5.411], [5.844, 3.1, 6.71], [0.024, 8.908, 8.66], [0.727, 7.261, 6.211], [7.322, 1.73, 5.186], [0.576, 6.122, 11.055], [3.349, 5.777, 13.07], [1.795, 5.818, 9.98], [1.306, 0.767, 5.654], [0.179, 10.134, 5.949], [1.897, 8.638, 10.983], [0.671, 2.4, 7.627], [7.341, 6.039, 14.856], [3.73, 6.478, 6.478], [7.495, 7.1, 5.452], [5.11, 0.975, 8.999], [7.357, 3.101, 6.092], [1.233, 4.933, 19.478], [3.833, 2.934, 17.959], [6.402, 6.671, 23.43], [4.999, 3.284, 19.51], [5.916, 5.234, 12.797], [7.55, 1.421, 23.858], [3.84, 1.501, 20.15], [7.876, 3.172, 22.045], [9.249, 1.387, 20.062], [9.307, 8.467, 20.236], [2.3, 4.917, 23.856], [-0.098, 3.168, 21.852], [-0.137, 8.42, 23.811], [-0.03, -0.196, 19.734], [2.425, 1.511, 18.316], [7.551, 8.419, 23.858], [0.103, 3.246, 19.775], [5.151, 3.173, 21.846], [2.851, 8.552, 18.28], [5.242, 0.0, 19.686], [0.065, 6.471, 19.75], [6.402, 3.171, 23.432], [2.306, 8.424, 23.854], [5.11, 8.422, 23.799], [3.742, 8.423, 22.325], [4.01, 4.916, 20.287], [8.994, 8.421, 22.336], [2.305, 1.421, 23.854], [7.199, 7.283, 16.991], [2.621, 3.171, 22.037], [5.5, 4.424, 15.368], [2.173, 9.92, 11.894], [1.945, 8.189, 16.437], [2.626, 6.672, 22.045], [1.265, 1.435, 20.01], [3.741, 1.423, 22.325], [6.405, -0.33, 23.431], [-0.139, 1.422, 23.813], [8.993, 1.422, 22.337], [1.155, 3.17, 23.435], [7.988, 8.234, 18.648], [1.404, 7.98, 19.489], [7.874, 6.674, 22.04], [5.105, 4.922, 23.802], [1.155, 6.671, 23.436], [5.152, 6.67, 21.844], [-0.096, 6.674, 21.851], [6.264, 1.73, 19.404], [2.625, -0.326, 22.038], [5.792, 4.924, 18.423], [3.937, -0.174, 18.1], [1.16, -0.329, 23.437], [6.657, 9.702, 18.526], [5.045, 6.568, 19.733], [0.799, 2.802, 17.949], [9.588, 6.829, 17.958], [9.275, 4.818, 20.196], [-0.142, 4.925, 23.803], [4.123, 8.478, 20.089], [7.548, 4.924, 23.855], [3.739, 4.921, 22.327], [5.662, 6.025, 16.644], [5.109, 1.424, 23.798], [6.872, 7.138, 19.761], [9.661, 8.244, 15.323], [9.005, 6.557, 15.996], [1.482, -0.145, 14.432], [7.878, -0.329, 22.046], [-0.096, -0.33, 21.856], [5.153, -0.33, 21.845], [0.238, 9.444, 16.465], [8.989, 4.924, 22.331], [1.878, 4.595, 16.82], [9.805, 3.906, 13.6], [5.84, 9.472, 16.038], [2.311, 1.658, 16.132], [3.089, 1.766, 10.524], [8.063, 1.638, 17.688], [7.706, 3.56, 14.056], [4.811, 2.088, 15.716], [6.047, 7.899, 13.016], [2.849, 7.178, 14.608], [1.388, -0.323, 18.129], [4.247, 7.052, 17.883], [4.733, 7.152, 15.319], [9.789, 0.526, 12.224]]}, "run_times": ["melt and quench of 2 cells with the learned potential PET-MAD, 64 runs (158 atoms): 1,978 to 5,809 s each on 4 vCPUs (AMD EPYC, Intel Xeon).", "r²SCAN relaxation, 126 runs (158 atoms): 113 to 1,008 s each on 16 vCPUs (AMD EPYC, Intel Xeon).", "HSE06 single point, 3 runs (158 atoms): 393 to 486 s each on 16 vCPUs (AMD EPYC)."]}